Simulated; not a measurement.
{"formula": "Li4OsH6", "space_group": "R-3c", "property": "infrared spectrum", "method": {"name": "r²SCAN, from the harmonic vibrations at Γ and the Born charges", "program": "dft", "known_error": "In our tests of r²SCAN on 200 measured infrared and Raman lines of 41 crystals, half of the frequencies were within 1.6% and nine in ten within 7%, soft ones worst, but no intensity was compared with a measurement."}, "notes": ["By symmetry, the optical modes are 4A1g + 10Eg, seen in Raman spectra alone; 6A2u + 11Eu, seen in infrared spectra alone; and 5A1u + 6A2g, seen in neither.", "Only a few kinds of bond are examined in naming a mode's motion, so it may also stretch others.", "The lines are at their harmonic, transverse frequencies. Stability away from Γ wasn't calculated. Intensities are areas, averaged over directions and for a mole of the formula as it's written. A relative one has the largest as 100, and is null where symmetry forbids the line. Brackets give the direction of the field that is absorbed. Only the main shares of the kinetic energy are given.", "The values leave out spin–orbit coupling.", "The remaining notes are on the crystal's structure and ground state.", "The gap in r²SCAN is typically 20 to 30% too narrow, by our tests.", "With spin–orbit coupling a gap in r²SCAN is usually too narrow, so it needn't be nearer the real one than the gap without."], "caution": "Some of these results are doubtful; see the notes after them.", "structure": {"cell": {"a": 8.201, "c": 10.082}, "sites": [["Li", "6a", 0, 0, 0.25], ["Li", "18e", 0.4022, 0, 0.25], ["Os", "6b", 0, 0, 0], ["H", "36f", 0.0461, 0.1892, 0.4015]], "relaxed_in": "r²SCAN", "starting_structure": "a calculated one from the Materials Project"}, "values": {"infrared_active_lines": 17, "strongest_line_cm-1": 1590, "its_intensity_km_per_mol": 2736, "total_intensity_km_per_mol": 9348, "highest_polar_longitudinal_frequency_cm-1": 1710, "lines": [{"frequency_cm-1": 123, "symmetry": "Eu (⊥ c)", "relative_intensity": 0, "raman_active": false, "kinetic_energy": "Os 88%", "motion": "shifts OsH₆ groups"}, {"frequency_cm-1": 130, "symmetry": "A1g", "relative_intensity": null, "raman_active": true, "kinetic_energy": "Li 98%"}, {"frequency_cm-1": 133, "symmetry": "A1u", "relative_intensity": null, "raman_active": false, "kinetic_energy": "Os 96%", "motion": "shifts OsH₆ groups"}, {"frequency_cm-1": 140, "symmetry": "Eg", "relative_intensity": null, "raman_active": true, "kinetic_energy": "Li 93%"}, {"frequency_cm-1": 167, "symmetry": "Eu (⊥ c)", "relative_intensity": 13, "raman_active": false, "kinetic_energy": "Li 88%"}, {"frequency_cm-1": 203, "symmetry": "A2u (∥ c)", "relative_intensity": 15, "raman_active": false, "kinetic_energy": "Li 90%"}, {"frequency_cm-1": 206, "symmetry": "Eu (⊥ c)", "relative_intensity": 20, "raman_active": false, "kinetic_energy": "Li 92%"}, {"frequency_cm-1": 216, "symmetry": "A2g", "relative_intensity": null, "raman_active": false, "kinetic_energy": "Li 96%"}, {"frequency_cm-1": 222, "symmetry": "Eg", "relative_intensity": null, "raman_active": true, "kinetic_energy": "Li 99%"}, {"frequency_cm-1": 281, "symmetry": "A1u", "relative_intensity": null, "raman_active": false, "kinetic_energy": "Li 98%"}, {"frequency_cm-1": 317, "symmetry": "Eu (⊥ c)", "relative_intensity": 0, "raman_active": false, "kinetic_energy": "Li 99%"}, {"frequency_cm-1": 400, "symmetry": "Eg", "relative_intensity": null, "raman_active": true, "kinetic_energy": "Li 99%"}, {"frequency_cm-1": 404, "symmetry": "A2u (∥ c)", "relative_intensity": 1, "raman_active": false, "kinetic_energy": "Li 99%"}, {"frequency_cm-1": 408, "symmetry": "A2g", "relative_intensity": null, "raman_active": false, "kinetic_energy": "H 88%", "motion": "turns OsH₆ groups"}, {"frequency_cm-1": 408, "symmetry": "Eg", "relative_intensity": null, "raman_active": true, "kinetic_energy": "Li 96%"}, {"frequency_cm-1": 438, "symmetry": "Eu (⊥ c)", "relative_intensity": 20, "raman_active": false, "kinetic_energy": "Li 97%"}, {"frequency_cm-1": 448, "symmetry": "A1g", "relative_intensity": null, "raman_active": true, "kinetic_energy": "H 98%", "motion": "turns OsH₆ groups"}, {"frequency_cm-1": 452, "symmetry": "A2g", "relative_intensity": null, "raman_active": false, "kinetic_energy": "Li 90%"}, {"frequency_cm-1": 471, "symmetry": "Eg", "relative_intensity": null, "raman_active": true, "kinetic_energy": "H 96%", "motion": "turns OsH₆ groups"}, {"frequency_cm-1": 480, "symmetry": "Eg", "relative_intensity": null, "raman_active": true, "kinetic_energy": "H 91%", "motion": "turns OsH₆ groups"}, {"frequency_cm-1": 533, "symmetry": "A2u (∥ c)", "relative_intensity": 10, "raman_active": false, "kinetic_energy": "Li 97%"}, {"frequency_cm-1": 549, "symmetry": "A2g", "relative_intensity": null, "raman_active": false, "kinetic_energy": "Li 99%"}, {"frequency_cm-1": 739, "symmetry": "A2u (∥ c)", "relative_intensity": 0, "raman_active": false, "kinetic_energy": "H 99%", "motion": "bends OsH₆ groups"}, {"frequency_cm-1": 752, "symmetry": "A1u", "relative_intensity": null, "raman_active": false, "kinetic_energy": "H 100%", "motion": "bends OsH₆ groups"}, {"frequency_cm-1": 766, "symmetry": "Eu (⊥ c)", "relative_intensity": 0, "raman_active": false, "kinetic_energy": "H 100%", "motion": "bends OsH₆ groups"}, {"frequency_cm-1": 772, "symmetry": "Eg", "relative_intensity": null, "raman_active": true, "kinetic_energy": "H 100%", "motion": "bends OsH₆ groups"}, {"frequency_cm-1": 776, "symmetry": "Eu (⊥ c)", "relative_intensity": 0, "raman_active": false, "kinetic_energy": "H 99%", "motion": "bends OsH₆ groups"}, {"frequency_cm-1": 786, "symmetry": "A2g", "relative_intensity": null, "raman_active": false, "kinetic_energy": "H 98%", "motion": "bends OsH₆ groups"}, {"frequency_cm-1": 795, "symmetry": "Eg", "relative_intensity": null, "raman_active": true, "kinetic_energy": "H 99%", "motion": "bends OsH₆ groups"}, {"frequency_cm-1": 800, "symmetry": "A1g", "relative_intensity": null, "raman_active": true, "kinetic_energy": "H 100%", "motion": "bends OsH₆ groups"}, {"frequency_cm-1": 817, "symmetry": "Eu (⊥ c)", "relative_intensity": 2, "raman_active": false, "kinetic_energy": "H 99%", "motion": "bends OsH₆ groups"}, {"frequency_cm-1": 822, "symmetry": "Eu (⊥ c)", "relative_intensity": 0, "raman_active": false, "kinetic_energy": "H 99%", "motion": "bends OsH₆ groups"}, {"frequency_cm-1": 832, "symmetry": "A2u (∥ c)", "relative_intensity": 0, "raman_active": false, "kinetic_energy": "H 98%", "motion": "bends OsH₆ groups"}, {"frequency_cm-1": 841, "symmetry": "A1u", "relative_intensity": null, "raman_active": false, "kinetic_energy": "H 98%", "motion": "bends OsH₆ groups"}, {"frequency_cm-1": 1589, "symmetry": "A2u (∥ c)", "relative_intensity": 93, "raman_active": false, "kinetic_energy": "H 99%", "motion": "stretches Os–H antisymmetrically"}, {"frequency_cm-1": 1590, "symmetry": "Eu (⊥ c)", "relative_intensity": 100, "raman_active": false, "kinetic_energy": "H 99%", "motion": "stretches Os–H antisymmetrically"}, {"frequency_cm-1": 1637, "symmetry": "A1u", "relative_intensity": null, "raman_active": false, "kinetic_energy": "H 99%", "motion": "stretches Os–H antisymmetrically"}, {"frequency_cm-1": 1639, "symmetry": "Eu (⊥ c)", "relative_intensity": 66, "raman_active": false, "kinetic_energy": "H 99%", "motion": "stretches Os–H antisymmetrically"}, {"frequency_cm-1": 1933, "symmetry": "Eg", "relative_intensity": null, "raman_active": true, "kinetic_energy": "H 100%", "motion": "stretches Os–H antisymmetrically"}, {"frequency_cm-1": 1945, "symmetry": "Eg", "relative_intensity": null, "raman_active": true, "kinetic_energy": "H 100%", "motion": "stretches Os–H antisymmetrically"}, {"frequency_cm-1": 1949, "symmetry": "A2g", "relative_intensity": null, "raman_active": false, "kinetic_energy": "H 100%", "motion": "stretches Os–H symmetrically"}, {"frequency_cm-1": 1958, "symmetry": "A1g", "relative_intensity": null, "raman_active": true, "kinetic_energy": "H 100%", "motion": "stretches Os–H symmetrically"}]}, "ground_state": {"method": "r²SCAN", "program": "dft", "energy_above_hull_meV_per_atom": 0, "magnetic_order": "none"}, "notes_on_the_results": {"notes": ["The second strongest line, at 1589 cm⁻¹, is 93% as strong as the strongest, so a small error could make them change places.", "The Born charges, as means over directions and each element's atoms, are 1.02 for Li, −2.20 for Os and −0.32 for H. A line's dipole needn't follow from the mean Born charges, since their principal values run from 0.69 to 1.35 for Li and from −1.12 to 0.10 for H."]}, "run_times": {"this_property": ["r²SCAN DFPT Γ-point phonons, permittivity and Born charges with their ground state (22 atoms, 54 k-points, further k-points of its own for the field's response): 20 s on 16 vCPUs (AMD EPYC)."]}}